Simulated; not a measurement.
{"subject": "Segregation of Sn to the coincidence interface of Cu(111) with O-terminated α-Al2O3(0001)", "series": ["Guests at the coincidence interface of Cu(111) with O-terminated α-Al2O3(0001), in which the guest changes", "Sn at the interfaces of Cu (fcc), in which the other material or the faces that meet changes"], "method": "Plane-wave PAW r²SCAN, at a cutoff of 540 eV, with no spin–orbit coupling, zero-point energy or entropy. The periodic cell has 182 sites and one guest for every 0.72 nm² of the interface, 9.1 Å from its images. Its size is fixed, and its second interface, whose atoms are held, is 13.9 Å away across the Cu. The learned potential PET-MAD proposed forms at the interface from 24 starts. r²SCAN relaxed 7 of those forms, mostly the likeliest to be lowest. The perfect crystal, in a cell of 108 sites, was searched likewise. The starts had the guest both on sites and in holes, and an atom that it replaces goes to the perfect crystal. A guest beside a vacancy wasn't tried, and a large one may lie lower there. Nor was it tried on the sites of the Al2O3 or inside that, where it may lie lower. Relaxations ran to 0.015 eV/Å, looser than the program's default, on 6 k-points with a Gaussian smearing of 0.25 eV. Each energy is a single point on 36 k-points, at a smearing of 0.15 eV, with a search for lower electronic states, extrapolated to no smearing. In those the program solves a few k-points and interpolates to the rest, which isn't its default, and the search's trials take a coarser mesh. The other cells' meshes are about as dense. The other methods are such single points on r²SCAN's lowest structures, scaled to their own volume of Cu: PBEsol (510 eV, lengths × 0.9964) and RPBE (510 eV, lengths × 1.0269). Neighbours are an element's atoms up to 1.25 times as far as its nearest. A segregation energy is a form's energy less that of the guest's lowest form in the perfect crystal, so a negative one means that the interface binds it. Whether the guest would dissolve or precipitate isn't tested.", "known_errors": "In our tests on 6 cases at interfaces, twice the area moved the lowest segregation energy by 0.04 eV on average (8% of the mean size, and at most 0.11 eV), and the change in the work of separation by 0.07 eV on average (8% of the mean size, and at most 0.18 eV). Harder searches on other potentials found a form over 0.05 eV lower, in the bulk or at the interface, in none of 20 random cases, and on the faces in 4 of 20. None of those tests had a compound wire or SiO2. ", "lab_check": "Too few measurements could be compared to pass or fail our segregation energies at interfaces. Against the only one, a loosely measured enthalpy at Al's interface with Al₂O₃, r²SCAN bound the guest too weakly, by 57% of the measured size.", "clean_interface": {"method": "r²SCAN", "surface_cells_of_wire_and_partner": [13, 4], "angle_between_their_shortest_lattice_vectors_deg": 13.9, "wire_strain_percent": 0, "partner_principal_strains_percent": [-4.2, -4.2], "wire_thickness_A": 13.9, "partner_thickness_A": 10.4, "wire_atoms_in_a_full_layer": 13, "wire_atoms_added_at_the_interface": -1, "wires_outer_layers": [{"atoms": 12, "spacing_from_the_partners_first_layer_A": 1.38}], "pairs_across_the_interface": {"Cu-Al": {"shortest_A": 2.83, "within_3.04_A": {"pairs_per_nm2": 25.0, "mean_A": 2.91}}, "Cu-O": {"shortest_A": 1.97, "within_2.38_A": {"pairs_per_nm2": 50.0, "mean_A": 2.06}}}, "parted_face": "The faces keep the interface's own arrangement or number of atoms, so they aren't both perfect.", "work_of_adhesion_against_a_perfect_face_J_m2": 4.87, "work_of_parting_one_layer_within_the_wire_J_m2": 3.16, "bonds_that_the_partners_bare_face_formed_A": {"O-O": [1.38, 1.47, 1.48, 1.5, 1.55, 1.55]}, "found_by": "learned potentials' searches over translations and the number of the wire's atoms, with the lowest forms relaxed in r²SCAN. The orientation and termination were chosen, and the interface was kept sharp."}, "doubts": ["Some of these results are doubtful; see the notes after them."], "in_the_perfect_crystal": [{"form": "in place of Cu", "r²SCAN": {"site_without_the_guest": {"neighbours": "12 Cu at a mean 2.53 Å", "Voronoi_volume_A3": 11.4}, "guest_to_neighbours_A": {"Cu": [2.62, 2.62, 2.62, 2.62, 2.62, 2.62, 2.62, 2.62, 2.62, 2.62, 2.62, 2.62]}, "guest_Voronoi_volume_A3": 12.7, "largest_move_of_the_host_A": 0.09, "guest_Bader_charge_e": 0.35}}], "at_the_interface": [{"form": "in place of Cu, 0.7 Å from the plane (the tightest site)", "such_places_per_nm2": 4.17, "r²SCAN": {"site_without_the_guest": {"neighbours": "3 O at a mean 2.05 Å and 9 Cu at a mean 2.61 Å", "Voronoi_volume_A3": 10.1}, "guest_to_neighbours_A": {"O": [1.97, 2.0, 2.07], "Cu": [2.57, 2.66, 2.7, 2.75, 2.77, 2.8, 2.83, 2.86, 3.08]}, "guest_Voronoi_volume_A3": 11.3, "largest_move_of_the_host_A": 0.56, "guest_Bader_charge_e": 1.58, "segregation_energy_eV": -1.74}}, {"form": "in place of Cu, 0.7 Å from the plane", "such_places_per_nm2": 4.17, "r²SCAN": {"site_without_the_guest": {"neighbours": "3 O at a mean 2.04 Å and 8 Cu at a mean 2.63 Å", "Voronoi_volume_A3": 10.6}, "guest_to_neighbours_A": {"O": [1.99, 2.01, 2.06], "Cu": [2.45, 2.61, 2.71, 2.84, 2.88, 2.92, 2.92, 3.01]}, "guest_Voronoi_volume_A3": 11.7, "largest_move_of_the_host_A": 0.3, "guest_Bader_charge_e": 1.56, "segregation_energy_eV": -1.67}}, {"form": "in place of Cu, 0.7 Å from the plane", "such_places_per_nm2": 4.17, "r²SCAN": {"site_without_the_guest": {"neighbours": "3 O at a mean 2.08 Å and 8 Cu at a mean 2.59 Å", "Voronoi_volume_A3": 10.4}, "guest_to_neighbours_A": {"O": [1.98, 2.04, 2.06], "Cu": [2.43, 2.69, 2.72, 2.8, 2.83, 2.83, 2.91, 2.96]}, "guest_Voronoi_volume_A3": 11.6, "largest_move_of_the_host_A": 0.55, "guest_Bader_charge_e": 1.54, "segregation_energy_eV": -1.53}}, {"form": "in place of Cu, 0.7 Å from the plane", "such_places_per_nm2": 4.17, "r²SCAN": {"site_without_the_guest": {"neighbours": "3 O at a mean 2.07 Å and 9 Cu at a mean 2.59 Å", "Voronoi_volume_A3": 10.2}, "guest_to_neighbours_A": {"O": [2.02, 2.03, 2.04], "Cu": [2.51, 2.68, 2.69, 2.72, 2.73, 2.74, 2.81, 2.89, 2.94]}, "guest_Voronoi_volume_A3": 11.3, "largest_move_of_the_host_A": 0.31, "guest_Bader_charge_e": 1.53, "segregation_energy_eV": -1.47}}, {"form": "in place of Cu, 2.9 Å from the plane (the roomiest site)", "such_places_per_nm2": 4.17, "r²SCAN": {"site_without_the_guest": {"neighbours": "10 Cu at a mean 2.50 Å", "Voronoi_volume_A3": 11.8}, "guest_to_neighbours_A": {"Cu": [2.41, 2.54, 2.59, 2.6, 2.62, 2.63, 2.64, 2.64, 2.7, 2.71, 2.94]}, "guest_Voronoi_volume_A3": 13.2, "largest_move_of_the_host_A": 0.18, "guest_Bader_charge_e": 0.4, "segregation_energy_eV": -0.2}}, {"form": "near a site of Cu, whose atom it has pushed into a hole, 0.9 Å from the plane", "such_places_per_nm2": 4.17, "r²SCAN": {"site_without_the_guest": {"neighbours": "3 O at a mean 2.05 Å and 9 Cu at a mean 2.61 Å", "Voronoi_volume_A3": 10.1}, "guest_off_that_site_A": 1.23, "guest_to_neighbours_A": {"O": [1.92], "Cu": [2.53, 2.56, 2.57, 2.58, 2.59, 2.59, 2.61, 2.62, 2.71]}, "guest_Voronoi_volume_A3": 11.6, "largest_move_of_the_host_but_for_the_pushed_atom_A": 1.27, "guest_Bader_charge_e": 1.08, "segregation_energy_eV": -0.11}}], "lowest_form": {"segregation_energy_eV": {"r²SCAN": -1.74, "PBEsol": -1.56, "RPBE": -1.72}, "agreement": "The methods agree on the sign. In r²SCAN, PBEsol and RPBE the interface binds the guest. They span 0.18 eV, or 10% of the largest."}, "cohesion": {"method": "The cell is parted between its two materials by 13 Å of vacuum, with a dipole correction, and relaxed. The change in the work of separation is the guest's energy on the faces less that in its lowest form at the interface (Rice and Wang's measure), so a positive one strengthens it and a negative one embrittles it. This is ideal brittle parting, with no plasticity, and it matters only as far as the guest gathers there. r²SCAN relaxed 6 of the potential's forms on the faces. Some places that would also draw an added Cu atom out of the perfect crystal aren't counted for an added guest. The two materials stay joined at the cell's second interface.", "lab_check": "This sort missed its lab check, of the sign of a guest's effect on adhesion. With the guest in the lowest form that counted on either face, r²SCAN (in some cases r²SCAN+rVV10) had the right sign in 12 of 13 cases where it lowers a measured adhesion, and in 6 of 11 where it raises one (3 of 11 before we found values on oxides' faces unsound, and stopped counting them). With the guest kept on the wire's face those were 9 of 13 and 9 of 11. Most of the measurements are loose, and a bare face can be far more reactive than a real one.", "doubts": ["The bare oxygen-rich face is far more reactive than a real one, and the lowest way of pairing its oxygens wasn't searched for.", "Some of these results are doubtful; see the notes after them."], "with_the_guest_on_the_face_of_the_wire": {"form": "in place of Cu, 0.5 Å beyond the outermost plane of the face of Cu", "r²SCAN": {"site_without_the_guest": {"neighbours": "8 Cu at a mean 2.62 Å"}, "guest_off_that_site_A": 0.7, "guest_to_neighbours_A": {"Cu": [2.69, 2.74, 2.74, 2.74, 2.75, 2.75, 2.75]}, "largest_move_of_the_host_A": 0.58, "guest_Bader_charge_e": 0.15, "change_in_work_function_eV": -0.04, "segregation_energy_eV": -1.99}, "change_in_work_of_separation_eV_per_guest": {"r²SCAN": -0.25, "PBEsol": -0.37, "RPBE": 0.14}, "at_this_coverage": {"r²SCAN": {"J_m2": -0.06, "percent_of_the_clean_work": -1.0}}, "agreement": "The methods disagree on the sign. In r²SCAN and PBEsol it lowers the work of this parting, which may not be the easiest. In RPBE it raises the work of this parting, which may not be the easiest. They span 0.51 eV, or 138% of the largest."}, "with_the_guest_on_the_face_of_the_other_material": "No value is given. That parting may be the easier one.", "notes_on_the_results": {"doubts": ["A form on the faces that relaxed about 3.2 eV lower isn't counted, since in it the guest and another defect lie apart.", "In r²SCAN and RPBE, on the faces, the cell without the guest is magnetic, which may be an artefact.", "The clean Cu parts more easily within itself, so this isn't where the joint would break, and its own atoms may also gain by staying on the other face.", "So its faces are metastable, and the value of a guest that disturbs them is unsure by up to about 2.3 eV."]}}, "structure": {"about": "The lowest form at the interface, relaxed in r²SCAN, in Å, from the guest outwards. The interface is normal to z.", "cell": [[8.849, 2.19, 0.0], [-6.321, 6.569, 0.0], [-5.057, 1.46, 24.234]], "atoms": "Sn 0.00 0.00 0.00; O 1.26 0.68 1.35; O -0.76 -1.31 1.31; O -1.17 1.18 1.24; Cu -1.21 -0.51 -2.21; Cu 1.32 -0.54 -2.24; Cu 0.84 -2.56 -0.24; Cu 0.15 1.69 -2.17; Cu 2.62 -0.89 -0.21; Cu 1.60 2.30 -0.09; Cu -2.35 -1.58 -0.09; Cu -0.85 2.73 -0.10; Al -1.74 -0.16 2.35; Cu -2.97 0.80 -0.13; Al 0.20 1.68 2.58; O 1.97 -2.03 1.30; O 0.53 3.05 1.34; O -3.20 -0.46 1.35; O -0.33 0.20 3.53; Cu 0.03 -2.77 -2.37; Cu -2.35 1.81 -2.20; Al 2.74 0.91 2.32; Cu 2.71 1.67 -2.17; Al -1.06 -2.73 2.54; O 0.00 -3.70 1.29; O 3.71 -0.23 1.30; Cu -1.34 -3.89 -0.17; O -2.45 -3.12 1.31; Cu 4.06 1.15 -0.13; Cu -3.62 -0.47 -2.19; O 2.34 -0.45 3.53; Cu -2.41 -2.74 -2.20; Cu 0.12 0.23 -4.27; O 0.46 -2.43 3.52; Cu 2.61 -2.60 -2.26; O -2.08 -1.54 3.54; O 1.73 1.94 3.55; Cu -3.15 3.21 -0.09; Al 3.37 -1.63 2.53; O -2.70 0.86 3.54; Cu 3.94 -0.46 -2.21; O -3.89 1.96 1.31; Al 0.82 -0.89 4.42; O -0.83 2.84 3.54; Cu 1.47 3.77 -2.23; Al -0.43 4.22 2.30; Cu -1.15 -1.95 -4.32; Cu -2.40 0.26 -4.26; Cu 1.39 -1.97 -4.33; Al -4.25 0.56 2.55; Cu -1.10 2.43 -4.26; Cu 2.66 0.21 -4.26; Cu 1.42 2.38 -4.27; Cu 5.01 -1.30 -0.14; Al -1.71 -0.16 4.90; O 4.42 -2.64 1.29; Al -2.34 2.40 4.43; Cu -5.39 1.54 -0.03; Cu -4.83 1.74 -2.29; Al 2.72 0.93 4.89; O -5.64 0.13 1.32; O 1.21 0.46 5.75; O -0.54 -1.23 5.74; O -4.75 -0.91 3.54; Al -3.60 -1.99 4.42; Cu 0.15 -4.19 -4.35; O -3.48 3.47 3.52; O -1.36 1.38 5.75; Cu 3.96 -1.95 -4.28; Cu -3.63 2.44 -4.32; O 4.89 -1.34 3.52; Al -4.86 3.12 2.31; Cu 5.20 -2.66 -2.21; O 1.80 -1.90 5.73; Al -0.44 4.21 4.88; Cu 0.15 -1.23 -6.35; Cu -1.12 0.96 -6.32; Cu -4.91 0.21 -4.28; Cu 1.42 0.93 -6.32; O -5.25 1.75 3.53; O 0.72 3.14 5.75; O -3.22 -0.64 5.74; Cu 5.20 0.23 -4.27; Al 0.19 1.66 6.63; Cu -2.39 -1.22 -6.35; O 3.88 -0.14 5.74; O -2.63 -3.00 5.74; Cu 2.70 -1.25 -6.35; Cu 0.17 3.14 -6.32; O -1.95 3.74 5.74; O -3.70 2.05 5.73; Al 0.82 -0.89 7.08; Al -1.07 -2.72 6.62; Cu -1.11 -3.41 -6.36; Cu 1.42 -3.43 -6.38; Cu -3.65 0.95 -6.35; Cu 3.94 0.94 -6.33; Al -4.87 3.12 4.88; Cu 2.68 3.12 -6.35; Al 3.35 -1.62 6.61; Al -2.34 2.39 7.09; Al -4.24 0.57 6.62; O -0.21 0.30 7.97; Cu 6.49 -1.96 -4.27; O -5.79 0.28 5.74; Al -6.76 1.29 4.42; Al -3.61 -1.99 7.08; Cu 3.96 -3.43 -6.34; O 0.30 -2.40 7.92; Cu 5.23 -1.23 -6.34; O 2.38 -0.57 7.94; O 1.57 2.00 7.97; O -2.05 -1.68 7.95; O -0.79 2.69 7.97; Cu -1.11 -0.51 -8.38; O -2.84 0.88 7.94; Cu 0.16 1.68 -8.34; Cu 1.45 -0.52 -8.38; Cu 0.17 -2.69 -8.42; Cu -2.38 1.66 -8.38; Cu 2.69 1.67 -8.38; O -6.38 2.65 5.73; O -7.91 2.38 3.53; Al -1.71 -0.18 8.95; Cu -3.64 -0.53 -8.43; O -4.64 -0.79 7.95; Cu 2.70 -2.72 -8.41; Cu 3.98 -0.51 -8.42; O -3.39 3.59 7.92; O 4.73 -1.29 7.95; Al 0.18 1.67 9.20; Al 2.73 0.94 8.95; O -5.20 1.61 7.92; Al -1.05 -2.72 9.17; Al -6.76 1.30 7.08; Cu -4.91 1.67 -8.42; Al 3.33 -1.64 9.17; Al -0.47 4.23 8.95; Al -4.25 0.60 9.17; Cu 5.22 -2.70 -8.37; O -0.72 -1.25 10.16; O 1.34 0.71 10.24; O -1.22 1.14 10.24; Cu 0.19 0.20 -10.38; O 1.88 -2.03 10.09; Cu 6.47 -0.49 -8.43; O -3.15 -0.45 10.15; Al -4.87 3.13 8.97; Cu -1.11 -1.97 -10.47; Cu -1.11 2.39 -10.38; O 0.43 3.14 10.24; Cu -2.36 0.18 -10.45; Cu 1.43 2.42 -10.38; Cu 1.48 -2.00 -10.47; O 3.68 -0.16 10.15; Cu 2.73 0.23 -10.45; O -2.51 -3.15 10.15; O -3.87 2.05 10.09; O -1.88 3.91 10.16; Cu 0.17 -4.13 -10.47; Cu 3.98 -1.96 -10.46; O -7.82 2.49 7.94; Cu 3.97 2.38 -10.46; Cu 0.09 0.05 11.54; Cu 2.66 -4.19 -10.47; O -5.69 0.15 10.16; Cu 7.74 -2.68 -8.39; Cu 5.23 0.21 -10.65; Cu -1.17 2.55 11.54; Cu -2.35 0.28 11.75; Cu -3.61 -1.98 11.26; Cu 2.65 0.16 11.75; Cu -1.14 -2.02 11.85; Cu 1.41 -2.02 11.85; O -6.31 2.79 10.09; Cu 6.46 -1.96 -10.46; Cu -3.62 2.45 11.85; Cu -4.81 0.17 11.85; Cu -2.35 4.65 11.85; Cu -6.09 2.38 11.85; Cu -7.22 0.21 11.54; Cu -8.60 2.36 11.75"}, "notes_on_the_results": {"doubts": ["In r²SCAN and RPBE, at the interface, the cell without the guest is magnetic, which may be an artefact."]}, "run_times": ["relaxations with the learned potential PET-MAD, which propose the guest's sites, 3 runs (108 to 182 atoms): 125 to 1,206 s each on 16 vCPUs (AMD EPYC).", "r²SCAN relaxation, 5 runs (108 to 182 atoms): 102 to 371 s each on 8 vCPUs (AMD EPYC).", "r²SCAN single point, with a search for lower electronic states, in the DFT code, 5 runs (108 to 182 atoms): 38 to 153 s each on one H200.", "PBEsol stresses of the perfect crystal, for its lattice, in the DFT code (1 atoms): 4 s on 16 vCPUs (AMD EPYC).", "PBEsol single point, with a search for lower electronic states, in the DFT code, 2 runs (108 to 182 atoms): 24 to 70 s each on one H100.", "PBEsol single point, with a search for lower electronic states, in the DFT code, 3 runs (108 to 182 atoms): 24 to 72 s each on one H200.", "RPBE stresses of the perfect crystal, for its lattice, in the DFT code (1 atoms): 5 s on 16 vCPUs (AMD EPYC).", "RPBE single point, with a search for lower electronic states, in the DFT code, 4 runs (108 to 182 atoms): 30 to 90 s each on one H200.", "r²SCAN relaxation, 12 runs (182 to 183 atoms): 149 to 1,000 s each on 16 vCPUs (AMD EPYC).", "r²SCAN single point, with a search for lower electronic states, in the DFT code, in which at least one calculation stopped for want of memory, 2 runs (182 atoms): 1,201 to 1,398 s each on 16 vCPUs (AMD EPYC).", "r²SCAN single point, with a search for lower electronic states, in the DFT code, 6 runs (182 to 183 atoms): 441 to 719 s each on 32 vCPUs (AMD EPYC).", "PBEsol single point, with a search for lower electronic states, in the DFT code, 2 runs (182 atoms): 422 to 472 s each on 32 vCPUs (AMD EPYC).", "RPBE single point, with a search for lower electronic states, in the DFT code, 2 runs (182 atoms): 448 to 505 s each on 32 vCPUs (AMD EPYC).", "r²SCAN relaxation, 9 runs (182 atoms): 24 to 73 s each on one H200.", "r²SCAN relaxation, 3 runs (182 atoms): 39 to 45 s each on one H100.", "r²SCAN single point, with a search for lower electronic states, in the DFT code (182 atoms): 103 s on one H100.", "RPBE single point, with a search for lower electronic states, in the DFT code (182 atoms): 90 s on one H100."]}